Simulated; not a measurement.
{"formula": "Sr4Fe4O11", "space_group": "Pnnm", "property": "relaxed structure and formation energy", "method": {"name": "r²SCAN+U (U = 2.5 eV on Fe)", "program": "dft", "known_error": "On oxides and halides with a U in our tests, it missed measured formation enthalpies by 0.03 eV per atom and volumes by 1% on average. Its competing phases and elements may have used any of our builds. Put on one zero, their energies agreed within 0.13 meV per atom in nine of ten, but about one magnetic run in fifty ended in another state."}, "notes": ["A learned potential took the relaxation's first steps, and DFT finished it. No distortion of lower symmetry was looked for, except any that an order of spins or orbitals brings, so the crystal may be unstable against one.", "The hull is built from a list of measured and predicted phases of these elements, in the same method. Most of those were relaxed by a learned potential and then loosely by DFT, which in a few left the potential's cell as it was.", "The energies of the metals with a U, and of O₂, F₂ and Cl₂, each have a shift that is fitted to measured formation enthalpies.", "A label such as Fe1 counts that element's sites, in the structure's order.", "The formation energy is relative to fcc Sr (ferromagnetic in r²SCAN, unlike the real metal; the moments lower that metal by about 8 meV per Sr atom), Fe's fitted energy and O₂'s fitted energy.", "The relaxed crystal is itself among the listed phases, one from the Materials Project.", "In our tests on oxides, the gap in r²SCAN with a U missed measured ones by 0.5 eV on average, and was about as often too wide as too narrow.", "r²SCAN+U can choose the wrong magnetic order, or give one to a crystal that really has none."], "caution": "Some of these results are doubtful; see the notes after them.", "values": {"formation_energy_eV_per_atom": -2.304, "energy_above_hull_meV_per_atom": 26, "band_gap_eV": 0.27, "gap_is_direct": false, "least_direct_gap_eV": 0.3, "density_g_per_cm3": 5.34, "volume_Å3_per_atom": 12.28, "magnetic_order": "antiferromagnetic", "kind_of_order_is_decided_in_this_method": true, "net_moment_μB_per_formula_unit": 0.0, "dimensions_of_bonding": 3, "is_polar": false, "nearest_neighbours_Å": {"Fe–O": 1.86, "Sr–O": 2.64}, "neighbours": {"Sr": "11 O at 2.64 to 2.84 Å", "Fe1": "5 O at 1.86 to 1.96 Å [FeO₅ square pyramid]", "Fe2": "6 O at 1.89 to 2.03 Å [FeO₆ octahedron, angles 86 to 94°]", "O1, O2, O3, O4, O5 and O6": "2 Fe at 1.86 to 2.03 Å (167 to 180° apart) and 4 Sr at 2.64 to 2.84 Å"}, "shortest_distances_of_other_pairs_Å": {"Sr–Fe": 3.23, "Fe–Fe": 3.75, "Sr–Sr": 3.77}, "lowest_mixture_of_other_formulas": [{"formula": "SrFeO3", "space_group": "Pm-3m", "share_of_atoms": 0.526, "formation_energy_eV_per_atom": -2.236, "structure_is_from": "the Materials Project"}, {"formula": "Sr2Fe2O5", "space_group": "Ima2", "share_of_atoms": 0.474, "formation_energy_eV_per_atom": -2.415}], "energy_above_that_mixture_meV_per_atom": 17}, "measured": ["Measured on Sr4Fe4O11 (Cmmm): volume 12.17 Å³/atom (diffraction)."], "structure": {"cell": {"a": 5.489, "b": 10.944, "c": 7.765}, "sites": [["Sr", "8h", 0.2354, 0.1274, 0.2574], ["Fe", "4g", 0.2395, 0.8672, 0], ["Fe", "4g", 0.2419, 0.3765, 0], ["O", "2a", 0, 0, 0], ["O", "2b", 0, 0, 0.5], ["O", "2c", 0, 0.5, 0], ["O", "4g", -0.0097, 0.2571, 0], ["O", "4g", 0.4768, 0.2404, 0], ["O", "8h", 0.2281, 0.3872, 0.2604]], "relaxed_in": "r²SCAN+U (U = 2.5 eV on Fe)", "before_relaxation": {"source": "a calculated one from the Materials Project", "space_group": "Pnnm", "cell": {"a": 5.594, "b": 11.136, "c": 7.86}, "sites": [["Sr", "8h", 0.2421, 0.1278, 0.2584], ["Fe", "4g", 0.2302, 0.8665, 0], ["Fe", "4g", 0.2475, 0.378, 0], ["O", "2a", 0, 0, 0], ["O", "2b", 0, 0, 0.5], ["O", "2c", 0, 0.5, 0], ["O", "4g", 0.0014, 0.2554, 0], ["O", "4g", 0.4876, 0.2427, 0], ["O", "8h", 0.2302, 0.3871, 0.2617]]}}, "notes_on_the_results": {"notes": ["Through its 11 O, Sr shares faces with 6 Sr and 6 Fe, edges with 2 Fe, and corners with 11 Sr. Through its 5 O, Fe1 shares faces with 4 Sr, edges with 4 Sr, and corners with 5 Fe (Fe–O–Fe 167 to 180°). Through its 6 O, Fe2 shares faces with 8 Sr, and corners with 6 Fe (Fe–O–Fe 167 to 180°).", "The crystal lies 26 meV per atom above another structure of this formula, a measured one (COD 1521171) in space group Cmmm. That structure has a formation energy of −2.330 eV per atom and 12.2 Å³ per atom, and is listed with 19 atoms in its primitive cell. On its own mesh of k-points, that structure's gap is 0.9 eV in r²SCAN+U (a full calculation may find another magnetic order, and a gap that differs by about 1 eV).", "Occupations of the d shells' natural orbitals, out of 1 for each spin, with U = 2.5 eV on Fe: Fe1, majority 1.00 × 2, 0.99, 0.98, 0.87 and minority 0.30, 0.29, 0.17, 0.15 × 2; Fe2, majority 1.00 × 3, 0.95, 0.89 and minority 0.31, 0.25, 0.14 × 2, 0.13.", "The electrons with a U may settle in several states, and this is the lowest that a search found in this cell.", "The band gap is indirect, from the zone-boundary point k = (0.5, 0, 0.5) to the zone-boundary point k = (0.5, 0.5, 0.5). At their nearest, the two edges' k-points lie 0.29 Å⁻¹ apart. The least direct gap lies at the zone-boundary point k = (0.5, 0.5, 0.5). Here k is in the reciprocal axes of the conventional cell."]}, "run_times": {"relaxation_and_ground_state": ["The learned potential PET-OMat, first guess at the structure, which DFT may not use (38 atoms): 11 s on 4 vCPUs (Intel Xeon).", "r²SCAN+U single point, 74 runs (spin-polarised): from 12 s (38 atoms, 24 k-points) to 1.8 min (38 atoms, 210 k-points) on 16 vCPUs, summing to 48 min.", "r²SCAN+U single point, 2 runs (38 atoms, 12 k-points, spin-polarised, light settings): 29 to 31 s each on 4 vCPUs (AMD EPYC).", "r²SCAN+U search for the lowest filling of the orbitals, 2 runs (38 atoms, 8 k-points, spin-polarised, light settings): 28 s to 1.9 min each on 4 vCPUs (AMD EPYC).", "r²SCAN+U relaxation, 7 runs (38 atoms, spin-polarised): from 48 s (54 k-points, 6 steps) to 3.3 min (90 k-points, 11 steps) on 16 vCPUs (AMD EPYC), summing to 13 min.", "r²SCAN+U single point (38 atoms, 60 k-points, light settings): 39 s on 16 vCPUs (Intel Xeon).", "r²SCAN+U single point with band energies, 2 runs (38 atoms, 96 k-points, spin-polarised): 66 s (bands at 34 k-points) and 2.0 min (bands at 105 k-points) on 16 vCPUs (AMD EPYC).", "Together these used 18 vCPU-hours."]}}